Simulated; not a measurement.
{"material": "amorphous HfO₂ on GaSb", "family": "amorphous insulators on silicon, germanium and other cubic channels", "design": {"channel": "GaSb", "host": "Hf", "guest": null, "share": 0.3, "nitrogen": 0}, "what": "one periodic stack of amorphous HfO₂ and GaSb(001), with two interfaces", "formula": "Ga48Hf50O112Sb40", "method": "A stack is periodic, with two abrupt interfaces on GaSb(001), and has no native oxide, interlayer, hydrogen or fixed charge. Both of the channel's faces end in Ga. The insulator has just enough extra anions to take the electrons of the faces' cut bonds. The insulator was melted and quenched between the faces by the learned potential PET-MAD, with every mass set to 25 u, under restraints that keep the channel whole, its back bonds free of anions, the anions apart and the film unpolarised. Then r²SCAN relaxed it for up to about eight steps at one k-point, with the channel's inner planes held, and lined up the two sides by the potentials at their atoms. The insulator's edges are medians over 6 cells of the glass alone, which PET-MAD quenched and r²SCAN relaxed. They are from PBE0 with 1/ε∞ of exact exchange, in one snapshot of PET-MAD's zero-point and 300 K vibrations. The channel's edges are HSE06's at r²SCAN's lattice, with the valence edge raised as spin–orbit coupling raises r²SCAN's. The code is our DFT code, but for the channel's lattice and spin–orbit shift and the glass's ε∞, which are VASP's.", "check_against_measurements": {"summary": "This method failed its check, against internal photoemission from one group on 12 channels and photoemission from seven groups on silicon. Between channels, a change in the insulator's conduction edge over the channel's valence edge was 0.68 eV off (root mean square), where 0.5 was allowed and predicting no change gives 0.70. A change of insulator was 0.69 eV off for electrons, against 0.64, and 0.87 for holes, against 0.92. Without silica, both were about twice as far off as predicting no change. Against internal photoemission, the conduction edges of insulators other than silica lay 0.5 eV too low on silicon, on average, and 0.5 eV too high on germanium. Barriers for holes were 0.7 eV too high on average, and Al₂O₃'s and HfO₂'s on silicon 0.9 to 2.3 eV too high. Nine of the alloy channels weren't compared, SiGe among them. The channel's gap, which the barrier for electrons subtracts, is unchecked, as are the density, the permittivity and the bonds.", "properties": {}}, "caveats": ["The potential feels no long-range field, and it sets where the ions near the interface end up, and so the interface's dipole. Melting eight pairs again in r²SCAN moved their mean barriers by up to 0.7 eV, and the standard errors leave that out.", "A stack has a gap if r²SCAN gives it over 0.3 eV at its one k-point. The others are averaged in, and the mean is unsound if they are the majority.", "By our own rule, a cell is partly crystallised if its cations' strongest Bragg peak is over half a perfect crystal's. Glassy ones have 0.15 to 0.4 of it, and some lie between.", "The hybrid's gaps of these glasses can miss those of real films by about 2 eV either way. Silica's is 9.9 eV against a measured 8.9 (Afanas'ev and Stesmans, 2000)."], "this_stack": {"electron_barrier_ev": 2.122, "hole_barrier_ev": 3.593, "r2scan_gap_at_one_k_point_ev": 0.909}, "mean_of_all_stacks": {"electron_barrier_ev": 2.408, "hole_barrier_ev": 3.308, "percent_with_a_gap": 100.0}, "partly_crystallised": false, "strongest_bragg_peak_of_the_cations": 0.216, "mean_atom_of_the_channel_faces": {"bonds_to_insulator_anions": 1.875, "bonds_to_insulator_cations": 0.0, "bonds_along_the_face": 0.0, "share_with_under_four_bonds": 0.188}, "largest_force_left_ev_angstrom": 0.127, "quench_ps": 13.8, "structure_from_learned_potential": {"lattice_angstrom": [[12.272, 0.0, 0.0], [0.0, 12.272, 0.0], [0.0, 0.0, 32.694]], "sites_fractional": [["Ga", 0.9863, 0.9643, 0.4786], ["Ga", 0.2774, 0.2664, 0.4663], ["Ga", 0.0059, 0.5, 0.4658], ["Ga", 0.1785, 0.7065, 0.4823], ["Ga", 0.4908, 0.9897, 0.4688], ["Ga", 0.8216, 0.2964, 0.4782], ["Ga", 0.4581, 0.4564, 0.4556], ["Ga", 0.7722, 0.7833, 0.4626], ["Sb", 0.1301, 0.3731, 0.4211], ["Sb", 0.3888, 0.1298, 0.4197], ["Sb", 0.1197, 0.8633, 0.4258], ["Sb", 0.3602, 0.6331, 0.4294], ["Sb", 0.6414, 0.3704, 0.4277], ["Sb", 0.8907, 0.1268, 0.4308], ["Sb", 0.6179, 0.8744, 0.4181], ["Sb", 0.8781, 0.6291, 0.4219], ["Ga", 0.002, 0.2492, 0.3767], ["Ga", 0.254, 0.0017, 0.3778], ["Ga", 0.0002, 0.7502, 0.3743], ["Ga", 0.2514, 0.5042, 0.3766], ["Ga", 0.5107, 0.2553, 0.3752], ["Ga", 0.7518, 0.0067, 0.3782], ["Ga", 0.4935, 0.7435, 0.3758], ["Ga", 0.7486, 0.5016, 0.3768], ["Sb", 0.125, 0.125, 0.3284], ["Sb", 0.375, 0.375, 0.3284], ["Sb", 0.125, 0.625, 0.3284], ["Sb", 0.375, 0.875, 0.3284], ["Sb", 0.625, 0.125, 0.3284], ["Sb", 0.875, 0.375, 0.3284], ["Sb", 0.625, 0.625, 0.3284], ["Sb", 0.875, 0.875, 0.3284], ["Ga", 0.0, 0.0, 0.2815], ["Ga", 0.25, 0.25, 0.2815], ["Ga", 0.0, 0.5, 0.2815], ["Ga", 0.25, 0.75, 0.2815], ["Ga", 0.5, 0.0, 0.2815], ["Ga", 0.75, 0.25, 0.2815], ["Ga", 0.5, 0.5, 0.2815], ["Ga", 0.75, 0.75, 0.2815], ["Sb", 0.125, 0.375, 0.2346], ["Sb", 0.375, 0.125, 0.2346], ["Sb", 0.125, 0.875, 0.2346], ["Sb", 0.375, 0.625, 0.2346], ["Sb", 0.625, 0.375, 0.2346], ["Sb", 0.875, 0.125, 0.2346], ["Sb", 0.625, 0.875, 0.2346], ["Sb", 0.875, 0.625, 0.2346], ["Ga", 0.0, 0.25, 0.1877], ["Ga", 0.25, 0.0, 0.1877], ["Ga", 0.0, 0.75, 0.1877], ["Ga", 0.25, 0.5, 0.1877], ["Ga", 0.5, 0.25, 0.1877], ["Ga", 0.75, 0.0, 0.1877], ["Ga", 0.5, 0.75, 0.1877], ["Ga", 0.75, 0.5, 0.1877], ["Sb", 0.125, 0.125, 0.1408], ["Sb", 0.375, 0.375, 0.1408], ["Sb", 0.125, 0.625, 0.1408], ["Sb", 0.375, 0.875, 0.1408], ["Sb", 0.625, 0.125, 0.1408], ["Sb", 0.875, 0.375, 0.1408], ["Sb", 0.625, 0.625, 0.1408], ["Sb", 0.875, 0.875, 0.1408], ["Ga", 0.0048, 0.9922, 0.0936], ["Ga", 0.2495, 0.2468, 0.0918], ["Ga", 0.0072, 0.4896, 0.0929], ["Ga", 0.2528, 0.7506, 0.0933], ["Ga", 0.5001, 0.9982, 0.0919], ["Ga", 0.7513, 0.2485, 0.0941], ["Ga", 0.5034, 0.4973, 0.094], ["Ga", 0.7514, 0.7516, 0.0942], ["Sb", 0.1374, 0.3771, 0.0417], ["Sb", 0.372, 0.1184, 0.0431], ["Sb", 0.1265, 0.8644, 0.0432], ["Sb", 0.3862, 0.6289, 0.048], ["Sb", 0.6332, 0.3787, 0.0466], ["Sb", 0.8773, 0.1194, 0.0496], ["Sb", 0.6249, 0.8678, 0.0458], ["Sb", 0.8801, 0.6224, 0.05], ["Ga", 0.0097, 0.2345, 0.0035], ["Ga", 0.2602, 0.9746, 0.9941], ["Ga", 0.0546, 0.6765, 0.0061], ["Ga", 0.2727, 0.5222, 0.9937], ["Ga", 0.4709, 0.287, 0.0063], ["Ga", 0.7578, 0.9899, 0.0035], ["Ga", 0.5409, 0.7116, 0.9971], ["Ga", 0.7479, 0.5209, 0.0003], ["Hf", 0.7051, 0.0266, 0.6827], ["O", 0.5949, 0.3877, 0.7358], ["Hf", 0.4519, 0.9638, 0.8558], ["Hf", 0.0786, 0.0801, 0.9168], ["O", 0.3469, 0.3948, 0.8081], ["Hf", 0.9158, 0.2801, 0.7659], ["O", 0.6997, 0.7592, 0.513], ["O", 0.5058, 0.7343, 0.9412], ["Hf", 0.1058, 0.8761, 0.5732], ["Hf", 0.0643, 0.5579, 0.7375], ["O", 0.6768, 0.087, 0.9741], ["Hf", 0.5114, 0.2119, 0.8275], ["Hf", 0.861, 0.5597, 0.9057], ["O", 0.2473, 0.8558, 0.6944], ["Hf", 0.2485, 0.3239, 0.8557], ["O", 0.8166, 0.2395, 0.8129], ["O", 0.71, 0.4983, 0.8873], ["O", 0.7819, 0.7081, 0.914], ["O", 0.9443, 0.4195, 0.6643], ["O", 0.5194, 0.4718, 0.639], ["Hf", 0.7701, 0.1961, 0.5829], ["O", 0.3136, 0.5958, 0.944], ["O", 0.5232, 0.2666, 0.9506], ["O", 0.3592, 0.8542, 0.8792], ["Hf", 0.7585, 0.6765, 0.5612], ["O", 0.1092, 0.2507, 0.6471], ["Hf", 0.8822, 0.8677, 0.6317], ["O", 0.6124, 0.078, 0.7333], ["Hf", 0.6658, 0.5116, 0.6219], ["Hf", 0.8487, 0.8689, 0.9143], ["O", 0.8303, 0.4341, 0.7953], ["O", 0.8901, 0.5668, 0.7308], ["O", 0.5564, 0.8318, 0.7465], ["O", 0.7852, 0.8311, 0.5824], ["O", 0.0493, 0.9774, 0.7116], ["O", 0.0031, 0.1834, 0.953], ["O", 0.3576, 0.9448, 0.4889], ["O", 0.7629, 0.9953, 0.8937], ["O", 0.2788, 0.6205, 0.8594], ["O", 0.1887, 0.0646, 0.6619], ["Hf", 0.6198, 0.1512, 0.9263], ["Hf", 0.5853, 0.7191, 0.7989], ["O", 0.3865, 0.0144, 0.7261], ["Hf", 0.9212, 0.9948, 0.7483], ["O", 0.5821, 0.6921, 0.8571], ["O", 0.3878, 0.0848, 0.8217], ["O", 0.867, 0.0119, 0.6662], ["O", 0.6949, 0.2, 0.6752], ["O", 0.2724, 0.375, 0.6392], ["Hf", 0.3177, 0.117, 0.7645], ["O", 0.0218, 0.582, 0.8893], ["Hf", 0.807, 0.1023, 0.8493], ["Hf", 0.9854, 0.4926, 0.83], ["Hf", 0.5612, 0.2376, 0.7142], ["O", 0.6317, 0.566, 0.7763], ["Hf", 0.748, 0.3735, 0.8481], ["O", 0.2079, 0.2348, 0.799], ["O", 0.9866, 0.1292, 0.7801], ["O", 0.8024, 0.3359, 0.727], ["O", 0.9394, 0.8139, 0.8583], ["O", 0.8973, 0.6044, 0.5392], ["O", 0.0857, 0.9675, 0.5218], ["O", 0.966, 0.1048, 0.8621], ["O", 0.3312, 0.8546, 0.9743], ["O", 0.7691, 0.3663, 0.6128], ["O", 0.624, 0.0963, 0.8196], ["O", 0.4111, 0.2788, 0.8739], ["Hf", 0.6588, 0.9654, 0.7786], ["Hf", 0.1015, 0.837, 0.8705], ["Hf", 0.1824, 0.5624, 0.9027], ["O", 0.5038, 0.5083, 0.9065], ["Hf", 0.5062, 0.0778, 0.5926], ["Hf", 0.2331, 0.3759, 0.7582], ["O", 0.8499, 0.8978, 0.4915], ["O", 0.7709, 0.9461, 0.7318], ["O", 0.5744, 0.923, 0.5748], ["O", 0.1543, 0.4322, 0.7068], ["O", 0.3732, 0.3698, 0.4846], ["Hf", 0.1014, 0.428, 0.6418], ["O", 0.1608, 0.7448, 0.5374], ["O", 0.8958, 0.4074, 0.8722], ["O", 0.3793, 0.4362, 0.7327], ["O", 0.7199, 0.8656, 0.6575], ["Hf", 0.8919, 0.7374, 0.808], ["O", 0.4636, 0.2212, 0.7681], ["O", 0.161, 0.5796, 0.611], ["Hf", 0.7155, 0.9324, 0.5339], ["O", 0.7946, 0.0509, 0.5607], ["O", 0.801, 0.2907, 0.5357], ["O", 0.037, 0.3932, 0.775], ["O", 0.2003, 0.0466, 0.9517], ["O", 0.3242, 0.6067, 0.6725], ["O", 0.858, 0.6081, 0.8414], ["Hf", 0.8878, 0.5948, 0.6686], ["Hf", 0.4222, 0.3872, 0.9236], ["O", 0.4389, 0.2736, 0.6781], ["O", 0.0123, 0.6235, 0.7921], ["O", 0.4082, 0.1047, 0.5467], ["O", 0.6399, 0.6071, 0.977], ["O", 0.7006, 0.5157, 0.5582], ["O", 0.9363, 0.1898, 0.707], ["Hf", 0.275, 0.0426, 0.5248], ["O", 0.811, 0.9983, 0.8029], ["Hf", 0.0207, 0.096, 0.6605], ["O", 0.0172, 0.9663, 0.6161], ["Hf", 0.2753, 0.2118, 0.6605], ["Hf", 0.2859, 0.9456, 0.6413], ["O", 0.1504, 0.9881, 0.862], ["O", 0.6117, 0.0127, 0.5006], ["O", 0.7299, 0.5256, 0.6806], ["Hf", 0.1911, 0.6891, 0.663], ["O", 0.2622, 0.408, 0.9097], ["Hf", 0.6128, 0.6271, 0.9101], ["O", 0.1909, 0.0165, 0.7787], ["O", 0.8292, 0.893, 0.9717], ["O", 0.7391, 0.7792, 0.7927], ["Hf", 0.8578, 0.4459, 0.5588], ["Hf", 0.412, 0.859, 0.7206], ["O", 0.2066, 0.5411, 0.7728], ["Hf", 0.1052, 0.1092, 0.8241], ["O", 0.5541, 0.8864, 0.8202], ["O", 0.3772, 0.3972, 0.9841], ["O", 0.2131, 0.1758, 0.5024], ["O", 0.0108, 0.4541, 0.5837], ["O", 0.5157, 0.064, 0.8956], ["O", 0.6129, 0.1919, 0.589], ["O", 0.2596, 0.2289, 0.7224], ["O", 0.1266, 0.5769, 0.9752], ["O", 0.5777, 0.0093, 0.6459], ["O", 0.0071, 0.9259, 0.9178], ["O", 0.3747, 0.0936, 0.6318], ["Hf", 0.3415, 0.7585, 0.9285], ["O", 0.5861, 0.3611, 0.8206], ["O", 0.8978, 0.1901, 0.6244], ["Hf", 0.0604, 0.6196, 0.5634], ["O", 0.0555, 0.5845, 0.6728], ["O", 0.9965, 0.7565, 0.5899], ["O", 0.2429, 0.9729, 0.5807], ["O", 0.3165, 0.8015, 0.7653], ["O", 0.707, 0.2297, 0.882], ["O", 0.1366, 0.443, 0.8498], ["O", 0.1579, 0.7873, 0.814], ["O", 0.91, 0.7527, 0.6705], ["O", 0.9836, 0.8595, 0.7723], ["O", 0.0971, 0.5804, 0.5003], ["Hf", 0.2762, 0.6653, 0.8022], ["Hf", 0.8415, 0.2938, 0.6676], ["Hf", 0.3867, 0.4553, 0.6707], ["O", 0.8289, 0.5828, 0.6119], ["O", 0.6301, 0.679, 0.6078], ["Hf", 0.4878, 0.4597, 0.7805], ["O", 0.9066, 0.4175, 0.496], ["O", 0.1746, 0.7428, 0.9114], ["O", 0.1572, 0.1971, 0.8751], ["O", 0.8442, 0.4939, 0.9597], ["Hf", 0.744, 0.4849, 0.743], ["O", 0.2032, 0.808, 0.6209], ["Hf", 0.1488, 0.8629, 0.7504], ["O", 0.437, 0.8492, 0.6564], ["O", 0.1295, 0.7084, 0.7252], ["O", 0.437, 0.6198, 0.7905], ["Hf", 0.587, 0.8381, 0.6267]]}, "structure_after_r2scan": {"lattice_angstrom": [[12.272, 0.0, 0.0], [0.0, 12.272, 0.0], [0.0, 0.0, 32.694]], "sites_fractional": [["Ga", 0.9799, 0.9703, 0.4768], ["Ga", 0.2726, 0.2696, 0.4665], ["Ga", 0.0009, 0.504, 0.4649], ["Ga", 0.1758, 0.7085, 0.4817], ["Ga", 0.4836, 0.9924, 0.4682], ["Ga", 0.8124, 0.3013, 0.4767], ["Ga", 0.456, 0.4577, 0.4574], ["Ga", 0.7665, 0.7883, 0.4618], ["Sb", 0.1264, 0.3754, 0.4214], ["Sb", 0.385, 0.1339, 0.4196], ["Sb", 0.1161, 0.865, 0.4263], ["Sb", 0.358, 0.6324, 0.43], ["Sb", 0.6379, 0.3739, 0.4276], ["Sb", 0.8862, 0.1324, 0.4308], ["Sb", 0.6126, 0.8778, 0.4179], ["Sb", 0.8745, 0.6344, 0.422], ["Ga", 0.0015, 0.2496, 0.3761], ["Ga", 0.2533, 0.0012, 0.3782], ["Ga", 0.0005, 0.7509, 0.3739], ["Ga", 0.2503, 0.5034, 0.3764], ["Ga", 0.5102, 0.2554, 0.3748], ["Ga", 0.7507, 0.0071, 0.3781], ["Ga", 0.4927, 0.743, 0.3756], ["Ga", 0.7483, 0.5026, 0.3766], ["Sb", 0.125, 0.125, 0.3284], ["Sb", 0.375, 0.375, 0.3284], ["Sb", 0.125, 0.625, 0.3284], ["Sb", 0.375, 0.875, 0.3284], ["Sb", 0.625, 0.125, 0.3284], ["Sb", 0.875, 0.375, 0.3284], ["Sb", 0.625, 0.625, 0.3284], ["Sb", 0.875, 0.875, 0.3284], ["Ga", 0.0, 0.0, 0.2815], ["Ga", 0.25, 0.25, 0.2815], ["Ga", 0.0, 0.5, 0.2815], ["Ga", 0.25, 0.75, 0.2815], ["Ga", 0.5, 0.0, 0.2815], ["Ga", 0.75, 0.25, 0.2815], ["Ga", 0.5, 0.5, 0.2815], ["Ga", 0.75, 0.75, 0.2815], ["Sb", 0.125, 0.375, 0.2346], ["Sb", 0.375, 0.125, 0.2346], ["Sb", 0.125, 0.875, 0.2346], ["Sb", 0.375, 0.625, 0.2346], ["Sb", 0.625, 0.375, 0.2346], ["Sb", 0.875, 0.125, 0.2346], ["Sb", 0.625, 0.875, 0.2346], ["Sb", 0.875, 0.625, 0.2346], ["Ga", 0.0, 0.25, 0.1877], ["Ga", 0.25, 0.0, 0.1877], ["Ga", 0.0, 0.75, 0.1877], ["Ga", 0.25, 0.5, 0.1877], ["Ga", 0.5, 0.25, 0.1877], ["Ga", 0.75, 0.0, 0.1877], ["Ga", 0.5, 0.75, 0.1877], ["Ga", 0.75, 0.5, 0.1877], ["Sb", 0.125, 0.125, 0.1408], ["Sb", 0.375, 0.375, 0.1408], ["Sb", 0.125, 0.625, 0.1408], ["Sb", 0.375, 0.875, 0.1408], ["Sb", 0.625, 0.125, 0.1408], ["Sb", 0.875, 0.375, 0.1408], ["Sb", 0.625, 0.625, 0.1408], ["Sb", 0.875, 0.875, 0.1408], ["Ga", 0.005, 0.992, 0.0936], ["Ga", 0.2495, 0.2468, 0.0911], ["Ga", 0.0062, 0.4913, 0.0926], ["Ga", 0.2533, 0.7508, 0.0927], ["Ga", 0.4987, 0.999, 0.0917], ["Ga", 0.7508, 0.2488, 0.0939], ["Ga", 0.5037, 0.497, 0.0935], ["Ga", 0.7507, 0.7528, 0.0942], ["Sb", 0.1358, 0.3779, 0.0404], ["Sb", 0.3718, 0.1192, 0.0417], ["Sb", 0.1255, 0.8645, 0.0425], ["Sb", 0.3852, 0.6279, 0.0468], ["Sb", 0.6329, 0.3781, 0.0452], ["Sb", 0.8764, 0.1183, 0.0495], ["Sb", 0.6218, 0.8666, 0.0455], ["Sb", 0.8788, 0.6237, 0.0492], ["Ga", 0.0046, 0.2365, 0.0032], ["Ga", 0.2568, 0.9784, 0.9933], ["Ga", 0.0505, 0.6801, 0.0046], ["Ga", 0.2694, 0.5209, 0.9928], ["Ga", 0.4742, 0.2838, 0.0041], ["Ga", 0.7547, 0.9902, 0.0042], ["Ga", 0.5368, 0.7126, 0.9963], ["Ga", 0.7448, 0.5238, 0.9996], ["Hf", 0.6974, 0.0314, 0.6824], ["O", 0.5883, 0.3903, 0.7343], ["Hf", 0.4454, 0.967, 0.8553], ["Hf", 0.0741, 0.0852, 0.9157], ["O", 0.3421, 0.3968, 0.8068], ["Hf", 0.9105, 0.283, 0.7641], ["O", 0.6944, 0.7636, 0.5125], ["O", 0.501, 0.737, 0.9405], ["Hf", 0.097, 0.8815, 0.572], ["Hf", 0.0579, 0.5623, 0.7362], ["O", 0.6753, 0.0893, 0.975], ["Hf", 0.5042, 0.2172, 0.825], ["Hf", 0.8559, 0.5633, 0.9046], ["O", 0.2405, 0.8596, 0.693], ["Hf", 0.2441, 0.3266, 0.8552], ["O", 0.8105, 0.2428, 0.8108], ["O", 0.7055, 0.5024, 0.8859], ["O", 0.7765, 0.7119, 0.9129], ["O", 0.9372, 0.4243, 0.6628], ["O", 0.5126, 0.4803, 0.6389], ["Hf", 0.7608, 0.2012, 0.5818], ["O", 0.3077, 0.5999, 0.9438], ["O", 0.525, 0.2616, 0.9482], ["O", 0.3535, 0.8563, 0.8779], ["Hf", 0.7536, 0.6817, 0.5604], ["O", 0.1023, 0.2552, 0.6452], ["Hf", 0.8746, 0.872, 0.6318], ["O", 0.6049, 0.0824, 0.7325], ["Hf", 0.6587, 0.5169, 0.6205], ["Hf", 0.8419, 0.8748, 0.9134], ["O", 0.8217, 0.4384, 0.7942], ["O", 0.8833, 0.5704, 0.7297], ["O", 0.5466, 0.8348, 0.746], ["O", 0.7764, 0.8359, 0.5826], ["O", 0.0459, 0.9805, 0.7111], ["O", 0.9983, 0.1869, 0.9523], ["O", 0.35, 0.9445, 0.4877], ["O", 0.7562, 0.0053, 0.8944], ["O", 0.2717, 0.6244, 0.8581], ["O", 0.182, 0.0698, 0.6606], ["Hf", 0.6231, 0.1425, 0.9248], ["Hf", 0.578, 0.7222, 0.7981], ["O", 0.3793, 0.0168, 0.7251], ["Hf", 0.9123, 0.9961, 0.7455], ["O", 0.5736, 0.6933, 0.8562], ["O", 0.3825, 0.0882, 0.8203], ["O", 0.8638, 0.0142, 0.6701], ["O", 0.6882, 0.2044, 0.6745], ["O", 0.2643, 0.3806, 0.6383], ["Hf", 0.311, 0.1196, 0.7634], ["O", 0.017, 0.5838, 0.8884], ["Hf", 0.8021, 0.1079, 0.8475], ["Hf", 0.9806, 0.4954, 0.8293], ["Hf", 0.5526, 0.2419, 0.7125], ["O", 0.6235, 0.5704, 0.7742], ["Hf", 0.7418, 0.3768, 0.847], ["O", 0.2027, 0.238, 0.7979], ["O", 0.9791, 0.1303, 0.7783], ["O", 0.7964, 0.34, 0.7257], ["O", 0.9326, 0.8176, 0.8572], ["O", 0.8913, 0.6083, 0.538], ["O", 0.0777, 0.973, 0.5209], ["O", 0.9599, 0.1099, 0.8609], ["O", 0.3256, 0.8576, 0.9733], ["O", 0.7621, 0.3698, 0.6116], ["O", 0.6159, 0.1007, 0.8193], ["O", 0.4065, 0.2783, 0.8723], ["Hf", 0.6509, 0.9692, 0.7783], ["Hf", 0.0946, 0.8406, 0.87], ["Hf", 0.1782, 0.5651, 0.9021], ["O", 0.5014, 0.5075, 0.9079], ["Hf", 0.4997, 0.0816, 0.5909], ["Hf", 0.2268, 0.379, 0.757], ["O", 0.8442, 0.9029, 0.4906], ["O", 0.7598, 0.9467, 0.7314], ["O", 0.5669, 0.9262, 0.5735], ["O", 0.1449, 0.4346, 0.7062], ["O", 0.369, 0.3711, 0.4853], ["Hf", 0.094, 0.4327, 0.6399], ["O", 0.1528, 0.7501, 0.5367], ["O", 0.8898, 0.4106, 0.8707], ["O", 0.3723, 0.4416, 0.7311], ["O", 0.7137, 0.872, 0.6569], ["Hf", 0.8861, 0.74, 0.807], ["O", 0.4558, 0.2254, 0.7659], ["O", 0.1538, 0.5847, 0.6098], ["Hf", 0.709, 0.9366, 0.5326], ["O", 0.785, 0.0547, 0.5612], ["O", 0.7946, 0.2931, 0.5343], ["O", 0.03, 0.3948, 0.775], ["O", 0.1943, 0.0498, 0.9511], ["O", 0.3151, 0.6116, 0.6721], ["O", 0.8535, 0.6118, 0.8406], ["Hf", 0.8809, 0.5974, 0.6675], ["Hf", 0.4217, 0.3831, 0.923], ["O", 0.431, 0.2792, 0.6762], ["O", 0.0061, 0.6259, 0.7909], ["O", 0.4014, 0.105, 0.5451], ["O", 0.6361, 0.609, 0.9764], ["O", 0.6952, 0.5211, 0.5572], ["O", 0.9343, 0.1988, 0.7053], ["Hf", 0.2672, 0.0438, 0.5231], ["O", 0.8032, 0.0024, 0.8017], ["Hf", 0.0144, 0.1015, 0.6592], ["O", 0.0077, 0.9714, 0.6156], ["Hf", 0.2685, 0.2167, 0.659], ["Hf", 0.2785, 0.9505, 0.64], ["O", 0.1427, 0.9918, 0.8606], ["O", 0.6051, 0.0168, 0.5001], ["O", 0.7234, 0.5285, 0.6792], ["Hf", 0.1829, 0.6942, 0.6616], ["O", 0.262, 0.4114, 0.9086], ["Hf", 0.6078, 0.6294, 0.9093], ["O", 0.185, 0.0193, 0.7779], ["O", 0.8236, 0.8944, 0.9708], ["O", 0.7324, 0.7798, 0.7922], ["Hf", 0.8509, 0.4495, 0.5569], ["Hf", 0.4037, 0.8611, 0.7191], ["O", 0.1999, 0.5446, 0.7716], ["Hf", 0.0986, 0.1129, 0.8227], ["O", 0.5477, 0.8895, 0.8198], ["O", 0.3779, 0.3941, 0.9829], ["O", 0.2065, 0.1783, 0.502], ["O", 0.0027, 0.4581, 0.5827], ["O", 0.512, 0.055, 0.8977], ["O", 0.6035, 0.1978, 0.5873], ["O", 0.2535, 0.2323, 0.7209], ["O", 0.1199, 0.5783, 0.9743], ["O", 0.5728, 0.015, 0.6442], ["O", 0.9999, 0.9307, 0.9165], ["O", 0.3685, 0.098, 0.6303], ["Hf", 0.3366, 0.7616, 0.9279], ["O", 0.5797, 0.3658, 0.8191], ["O", 0.888, 0.1908, 0.624], ["Hf", 0.0527, 0.6247, 0.5621], ["O", 0.0484, 0.5888, 0.6715], ["O", 0.9874, 0.7615, 0.5888], ["O", 0.2347, 0.9769, 0.5795], ["O", 0.3076, 0.8054, 0.764], ["O", 0.7037, 0.2326, 0.8806], ["O", 0.132, 0.4443, 0.8489], ["O", 0.149, 0.7908, 0.8134], ["O", 0.9033, 0.7563, 0.6698], ["O", 0.9753, 0.8631, 0.7707], ["O", 0.0931, 0.5832, 0.4997], ["Hf", 0.2683, 0.6693, 0.8011], ["Hf", 0.8343, 0.2985, 0.6664], ["Hf", 0.3788, 0.4607, 0.6693], ["O", 0.8228, 0.5878, 0.6109], ["O", 0.6247, 0.6836, 0.6074], ["Hf", 0.4805, 0.4645, 0.7789], ["O", 0.899, 0.4215, 0.4944], ["O", 0.1688, 0.746, 0.9106], ["O", 0.152, 0.1998, 0.8741], ["O", 0.8401, 0.4977, 0.9586], ["Hf", 0.7373, 0.4885, 0.742], ["O", 0.1933, 0.8139, 0.6201], ["Hf", 0.1408, 0.8676, 0.7491], ["O", 0.4309, 0.8547, 0.6546], ["O", 0.1217, 0.7125, 0.7238], ["O", 0.4287, 0.6238, 0.7895], ["Hf", 0.5814, 0.8432, 0.6253]]}, "definitions": "The barrier for holes is the channel's valence edge less the insulator's, and that for electrons is the insulator's conduction edge less the channel's. By our own rule, the glass's valence edge passes over one filled level for every 20 anions, which in oxides usually puts it 0.2 to 0.7 eV under the highest, and with nitrogen can put it further. Its conduction edge passes over up to as many empty levels that are spread over fewer than ten atoms.", "run_times": ["r²SCAN and HSE06 on the channel's crystal in our DFT code (8 atoms): 64 s on 16 vCPUs (AMD EPYC).", "melt, quench and vibrations of the glass with PET-MAD, 6 runs (99 atoms): 858 to 1,550 s each on 4 vCPUs (AMD EPYC, Intel Xeon).", "r²SCAN relaxation of the glass in our DFT code, 6 runs (99 atoms): 121 to 575 s each on 16 vCPUs (AMD EPYC, Intel Xeon).", "levels of the glass in our DFT code, once with HSE06 and twice with dielectric-dependent PBE0, 6 runs (99 atoms): 457 to 883 s each on 16 vCPUs (AMD EPYC, Intel Xeon).", "melt and quench of the insulator on the channel with PET-MAD, 10 runs (250 atoms): 523 to 1,205 s each on 16 vCPUs (AMD EPYC, Intel Xeon).", "r²SCAN relaxation of the stack in our DFT code, 10 runs (250 atoms): 425 to 1,038 s each on 16 vCPUs (AMD EPYC, Intel Xeon)."]}